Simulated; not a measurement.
{"formula": "VGaSn", "space_group": "Pnma", "property": "orbital make-up of the electronic states", "method": {"name": "r²SCAN, with Löwdin's projections of the states", "program": "our DFT code", "known_error": "In our tests on 61 crystals, our DFT code and VASP agreed within 0.05 eV on a centre and 1 point on a share nine times in ten, but another choice of orbitals often changes a share by 10 to 60% of itself, and typically moves a centre by 0.1 eV, or by 0.3 for an early metal's d and 0.7 for a metal's p."}, "notes": ["Our DFT code projects the states on free atoms' orbitals, made orthogonal by Löwdin's method, and our own script averages over energy, so counts and shares are approximate.", "A shell's centre is the mean energy of the middle 80% of its filled states, over all its element's atoms, and its marks are the means around their 10% and 90% points. Its count includes its share of the bonds, so a formally empty shell has one too.", "Energies are from the Fermi level, and states are counted down to −17 eV. A shell may have gaps between its marks, so its centre is a mean and needn't be a level. Weight in a distant band can pull a mark far out, and the centre too.", "Densities of states are of both spins, and are converged to about 5%, except beside narrow peaks and in dips. Those at the Fermi level are averaged over about 0.1 eV, so beside a steep edge they take in its tail.", "The rest of the states lies in shells that aren't named, such as most elements' outer s, or in no orbital, as between the atoms. Most metals' empty p shells aren't projected on, so their neighbours' counts and shares take in part of that weight.", "These states are calculated without spin–orbit coupling, which would split Sn 5p.", "The remaining notes are on the crystal's structure and ground state.", "r²SCAN puts grey tin, the reference for Sn, about 0.1 eV per atom too far below white tin, the metal (against the real difference in Mehl et al., arXiv:2010.07168). So a metal's formation energy can be about 0.1 eV too high for each Sn atom, as our fit to measured intermetallics also finds, with a wide scatter. That changes its energy above the hull only where elemental Sn is a competing phase.", "r²SCAN's large moments on V made several metals' volumes over 5% too large in our tests."], "caution": "The crystal's structure or ground state is in some doubt; see the notes after the results.", "structure": {"cell": {"a": 10.54, "b": 4.1, "c": 5.284}, "sites": [["V", "4c", 0.053, 0.25, 0.111], ["Ga", "4c", 0.0396, 0.25, 0.6191], ["Sn", "4c", 0.2829, 0.25, 0.3868]], "relaxed_in": "r²SCAN", "starting_structure": "a calculated one from the Alexandria database"}, "values": {"filled_shells": {"V 3d": {"electrons_per_atom": 4.0, "centre_eV": -1.65, "lower_mark_eV": -4.0, "upper_mark_eV": -0.5}, "Ga 4s": {"electrons_per_atom": 1.1, "centre_eV": -6.99, "lower_mark_eV": -10.1, "upper_mark_eV": -3.2}, "Ga 4p": {"electrons_per_atom": 2.3, "centre_eV": -3.86, "lower_mark_eV": -8.6, "upper_mark_eV": -1.1}, "Sn 5s": {"electrons_per_atom": 1.4, "centre_eV": -7.32, "lower_mark_eV": -10.0, "upper_mark_eV": -3.2}, "Sn 5p": {"electrons_per_atom": 2.6, "centre_eV": -3.06, "lower_mark_eV": -7.5, "upper_mark_eV": -0.9}}, "states_at_the_fermi_level_per_eV_per_atom": 0.38, "mean_states_per_eV_per_atom_in_ranges_from_the_fermi_level": {"−1.5 to 0 eV": 0.65, "−0.3 to 0 eV": 0.4, "0 to 0.3 eV": 0.4, "0 to 1.5 eV": 0.62}, "shares_at_the_fermi_level_percent": {"V 3d": 53, "Sn 5p": 22, "Ga 4p": 15, "Sn 5s": 4, "Ga 4s": 2, "the rest": 4}, "states_at_the_fermi_level_per_eV_per_atom_of_its_element": {"V 3d": 0.61, "Ga 4s": 0.019, "Ga 4p": 0.17, "Sn 5s": 0.042, "Sn 5p": 0.26}}, "ground_state": {"method": "r²SCAN", "program": "our DFT code", "energy_above_hull_meV_per_atom": 84, "magnetic_order": "antiferromagnetic"}, "notes_on_the_results": {"notes": ["Within 1.5 eV of the Fermi level the density of states, per eV and atom and averaged over about 0.1 eV, is highest (1.07) at −1.45 eV. It stays above half of that from −2.88 to −0.58 eV, which reaches beyond those 1.5 eV. Within 1.5 eV of the Fermi level it is lowest (0.38) at the Fermi level.", "The remaining notes are on the crystal's structure and ground state.", "Only some starts reach its moments, and DFT often gives such a metal moments that the real one lacks, so this one's may not be real."]}, "run_times": {"this_property": ["Our DFT code, r²SCAN single point with density of states (24 atoms, 144 k-points, 784-point k-mesh for the density of states, spin-polarised): 3.3 min on 16 vCPUs (Intel Xeon)."]}}